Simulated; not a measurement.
{"fragment": "CH3CH", "formula": "C2H4", "face": "TaSi₂(10-12)", "about": "Part of a network of reactions for the thermal atomic layer deposition of TaSi2 on itself. The slab was cut from the crystal at rev-vdW-DF2's lattice (a = 4.800, c = 6.586 Å), and is 7.6 Å thick, with its lowest 52% of atoms held and Si outermost. In rev-vdW-DF2 it had the lowest surface energy of 24 endings of 6 low-index faces that aren't polar, each in its smallest cell, at chemical potentials midway between those of the film's equilibria with its two neighbouring solids. In rev-vdW-DF2's tests of this slab with Cl, CO and an adatom, a finer k-mesh than the energies' moved an energy of adsorption by up to 0.009 eV (0.6%), a wider cell (where the site was the same) by 0.01 eV (0.7%), and more held layers by 0.06 eV (3.8%), where the percentages are of those energies' mean size.", "method": "Plane-wave PAW DFT. rev-vdW-DF2 made the structures and vibrations, from starts that learned potentials proposed, and r²SCAN+rVV10, optB88-vdW and RPBE are single points on those structures. optB88-vdW is close kin to rev-vdW-DF2, so their agreement shows little, and RPBE has no dispersion, so it binds large fragments too weakly. A star marks what is adsorbed. Each fragment is alone in its cell on a clean face, where a film that grows is crowded and rough. Energies are electronic, with no zero-point energy unless they say so. The slab is Ta27Si60, with its lowest 45 atoms held, in a cell of 1.53 nm² by 25 Å, with a dipole correction. Its k-mesh is 2×2 shifted for structures and 3×3 shifted for energies, which are extrapolated from a Gaussian smearing of 0.2 eV. Each energy had a search for lower electronic states. rev-vdW-DF2's also tested for a magnet, and the other methods have spin only where it found one. Free molecules and solids were relaxed in rev-vdW-DF2 too, in cells and meshes of their own, and each method has one cutoff for them and the slab. Atoms count as bonded within 1.22 times the sum of their covalent radii plus 0.1 Å, and hollows of different stacking aren't told apart. Wavenumbers are with the slab held still, so by the reduced mass the stretch of a bond to one of its atoms is too low, by up to about half where that atom is much the lighter.", "search": "The learned potential PET-MAD relaxed 40 starts, which were made by docking it at random sites. It then tried 16 changes to the lowest. Another learned potential relaxed 96 more starts. DFT relaxed 5 of the proposed structures.", "known_errors": ["Against 9 binding energies of H, O and small molecules on Ru, Rh and Ir, derived from measurements, the mean absolute error was 0.33 eV (29% of the mean size) in rev-vdW-DF2, 0.49 (43%) in r²SCAN+rVV10, 0.33 (29%) in optB88-vdW and 0.29 (25%) in RPBE. In rev-vdW-DF2, all of them were too strong. RPBE's error is mostly that of NH₃ and two alkanes, which it binds too weakly or not at all. In rev-vdW-DF2, 7 differences between them of over 0.2 eV (0.61 on average) were 25% off, and 100% had the right sign. So rev-vdW-DF2 missed our pass mark (0.2 eV and 25%, with differences under 50% off and 85% right in sign). Trends between faces are barely tested. No measured case had a halogen, a precursor or a large ligand, or was on Mo or a compound.", "A random 75 early fragments were searched again, about three times as hard and from another seed. In rev-vdW-DF2 that found a state over 0.1 eV lower (3% of a mean formation energy) in 6 of them, by at most 0.8 eV. The larger ones among them had had about 50 to 65 starts on PET-MAD, where later ones have 112."], "formation_energy_eV": {"reaction": "2 CH4(g) → CH3CH* + 2 H2(g)", "rev-vdW-DF2": 1.19, "r²SCAN+rVV10": 1.32, "optB88-vdW": 1.16, "RPBE": 1.87, "range": "0.71 eV, 51% of their mean size (0.16 eV without RPBE)", "signs": "agree"}, "in_rev-vdW-DF2": {"bonded": "C to 1 Si and 1 Ta", "bonds_to_the_slab_Å": {"C1–Si(s)": [1.86], "C1–Ta(s)": [2.27]}, "own_bonds_Å": {"C1–H2": 1.1, "C1–C3": 1.53, "C3–H4": 1.1, "C3–H5": 1.1, "C3–H6": 1.1}, "bader_charge_e": -1.03, "bader_charges_e": {"C1": -1.07, "H2": 0.02, "C3": 0.04, "H4": -0.0, "H5": -0.01, "H6": -0.01}, "work_function_eV": {"clean": 4.94, "with_it": 4.81}, "d_band_centre_of_the_bonded_atoms_when_clean_eV": 0.62, "largest_move_of_a_slab_atom_Å": 0.19, "wavenumbers_cm-1": "78 168 245 273 370 502 728 924 1000 1009 1197 1351 1425 1439 2910 2944 2967 2978", "poses_and_their_eV_above_it_on_the_structures_mesh": [["C to 1 Si and 2 Ta; H to 1 Ta", -0.01], ["C to 1 Si and 1 Ta", 0.0], ["C to 2 Si and 1 Ta; H to 1 Ta", 0.01], ["C to 1 Si and 1 Ta", 0.04], ["C to 1 Si and 1 Ta", 0.14]], "structure_Å": "C1 0.00 0.00 1.20; H2 -0.40 0.97 1.54; C3 0.52 -0.84 2.36; H4 1.43 -0.39 2.79; H5 0.79 -1.86 2.04; H6 -0.23 -0.94 3.16; Ta(s) 1.18 0.42 -0.69; Si(s) -1.25 -0.82 0.08"}, "run_times": ["a search for a fragment's poses with the learned potential PET-MAD (93 atoms): 285 s on 16 vCPUs (Intel Xeon).", "relaxations with a learned potential, and not DFT (93 atoms): 10 s on one shared H100.", "rev-vdW-DF2 relaxation of a slab, 6 runs (87 to 93 atoms): 36 to 225 s each on 16 vCPUs (AMD EPYC, Intel Xeon).", "rev-vdW-DF2 single point on a slab, with a search for lower electronic states, 4 runs (87 to 93 atoms): 24 to 458 s each on 16 vCPUs (AMD EPYC, Intel Xeon).", "r²SCAN+rVV10 single point on a slab, with a search for lower electronic states, 2 runs (87 to 93 atoms): 135 to 215 s each on 16 vCPUs (AMD EPYC).", "optB88-vdW single point on a slab, with a search for lower electronic states, 2 runs (87 to 93 atoms): 43 to 85 s each on 16 vCPUs (AMD EPYC).", "RPBE single point on a slab, with a search for lower electronic states, 2 runs (87 to 93 atoms): 48 to 85 s each on 16 vCPUs (AMD EPYC).", "rev-vdW-DF2 force constants of an adsorbate by finite differences in the DFT code (93 atoms): 806 s on 16 vCPUs (AMD EPYC)."]}